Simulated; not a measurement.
{"formula": "Ag2PdF6", "space_group": "P4_2/mnm", "property": "surface energy and band edges", "of": {"face": "(0 0 1)", "termination": "Ag, with 2 F at 0.24 Å beneath it as cut"}, "method": {"name": "r²SCAN on a slab, with HSE06 for the band edges that are marked so", "program": "dft", "known_error": "In our tests on ten faces, ionisation energies were on average 0.4 eV off in HSE06 and 0.8 in r²SCAN, and up to 1.1 and 1.7 too low (MgO), and seven faces' affinities 0.3 and 0.4 eV off on average, and up to 0.9 and 1.2; the surface energy is untested."}, "notes": ["The cut breaks 15.4 Ag–F (2.44 Å) bonds per nm², for the two new faces together.", "The slab is bare and stoichiometric. A learned potential (PET-OMat) chose its cut and starting positions, from which r²SCAN relaxed it, with its middle held. A reconstruction may have been missed.", "The remaining notes are on the crystal's structure and ground state.", "r²SCAN puts Cu's and Ag's filled d levels too high, so such a compound's gap is typically 1 to 2 eV too narrow, and can close."], "values": {"surface_energy_J_per_m2": 0.37, "ionisation_energy_eV": 6.21, "electron_affinity_eV": 5.2, "ionisation_energy_hse06_eV": 6.98, "electron_affinity_hse06_eV": 5.02, "gap_at_face_eV": 1.01, "tensile_surface_stress_averaged_over_directions_N_per_m": 0.1, "outer_atoms_move_out_from_slab_middle_A": {"Ag": -0.12}}, "structure": {"cell": {"a": 5.101, "c": 10.359}, "sites": [["Ag", "4e", 0, 0, 0.3374], ["Pd", "2a", 0, 0, 0], ["F", "4f", 0.2701, 0.2701, 0], ["F", "8j", 0.3173, 0.3173, 0.3606]], "relaxed_in": "r²SCAN", "starting_structure": "a calculated one from the Open Quantum Materials Database", "slab": {"atoms": 36, "thickness_A": 20.7, "surface_cell": {"a": 5.1, "b": 5.1, "gamma": 90.0}}}, "ground_state": {"method": "r²SCAN", "program": "dft", "energy_above_hull_meV_per_atom": 0, "magnetic_order": "none"}, "run_times": {"this_property": ["The learned potential PET-OMat, first guess at the structure, which DFT may not use (18 atoms): 11 s on 4 vCPUs (AMD EPYC).", "The learned potential PET-OMat, screening and relaxations of candidate slabs, 3 runs (at most 128 atoms): from 38 s (1 face) to 11 min (13 faces) on 16 vCPUs (AMD EPYC), summing to 13 min.", "r²SCAN relaxation in a fixed cell, 5 runs (cell with vacuum): from 15 s (36 atoms, 16 k-points, 3 steps) to 2.5 min (90 atoms, 6 k-points, 5 steps) on 16 vCPUs (Intel Xeon), summing to 6.5 min.", "r²SCAN relaxation in a fixed cell (18 atoms, 16 k-points, cell with vacuum, 4 steps): 32 s on 4 vCPUs (Intel Xeon).", "r²SCAN single point, 5 runs (cell with vacuum): from 21 s (54 atoms, 6 k-points) to 89 s (90 atoms, 8 k-points) on 16 vCPUs (Intel Xeon), summing to 3.4 min.", "r²SCAN single point, 7 runs: from 13 s (18 atoms, 48 k-points) to 55 s (54 atoms, 4 k-points, cell with vacuum) on 4 vCPUs (Intel Xeon), summing to 3.0 min.", "r²SCAN single point with band energies, 3 runs (cell with vacuum): from 29 s (36 atoms, 16 k-points, bands at 17 k-points) to 2.0 min (90 atoms, 8 k-points, bands at 18 k-points) on 16 vCPUs (Intel Xeon), summing to 3.3 min.", "r²SCAN single point with band energies, 2 runs (18 atoms, bands at 1 k-point): 17 s (32 k-points) and 22 s (64 k-points) on 4 vCPUs (Intel Xeon).", "HSE06 single point with band energies (18 atoms, 64 k-points, bands at 2 k-points): 41 s on 16 vCPUs (AMD EPYC).", "HSE06 single point, 3 runs (cell with vacuum): from 22 s (18 atoms, 9 k-points) to 5.2 min (54 atoms, 6 k-points) on 16 vCPUs (Intel Xeon), summing to 8.2 min.", "Together these used 9.6 vCPU-hours.", "These runs were for 3 cuts of its faces together."]}}